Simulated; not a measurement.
{"formula": "ZrPd7Ge2", "space_group": "I4/mmm", "property": "optical response and colour of a metal", "method": {"name": "r²SCAN", "program": "dft", "known_error": "In our tests on 21 metals, its reflectance near 633 nm missed the measured one by 4 percentage points in the median, but by 19 to 28 in copper, TiN and AuAl₂, and in an earlier test by 38 in VN."}, "notes": ["The spectrum is that of independent particles, without local fields or spin–orbit coupling. The free electrons' damping isn't calculated, but taken as 0.1 eV. The transitions between bands are smeared by 0.1 eV, and their lifetimes, which would smooth peaks and dips, are left out.", "A reflectance is a flat surface's at normal incidence, and the colour is that of its mirror reflection in daylight. They and ε are means over polarisations. The film is free-standing and has that mean ε, and the sunlight is AM1.5G. The sphere is far smaller than the wavelength, and a value for a range is a mean over photon energy.", "The lowest plasmon is taken as the first energy at which ε₁ rises through zero with an ε₂ under 2, or under 5 if that zero is sharp."], "structure": {"cell": {"a": 4.017, "c": 20.123}, "sites": [["Zr", "2a", 0, 0, 0], ["Pd", "2b", 0, 0, 0.5], ["Pd", "4d", 0, 0.5, 0.25], ["Pd", "8g", 0, 0.5, 0.0997], ["Ge", "4e", 0, 0, 0.3259]], "relaxed_in": "r²SCAN", "starting_structure": "a calculated one from the Alexandria database"}, "values": {"unscreened_plasma_energy_of_free_electrons_eV": 4.06, "least_unscreened_plasma_energy_over_polarisations_eV": 3.29, "polarisation_of_plasmon_and_onset": "across c", "lowest_plasmon_eV": null, "interband_onset_eV": null, "reflectance_percent": {"450 nm": 58, "550 nm": 61, "633 nm": 59, "650 nm": 58}, "permittivity_at_633_nm": {"ε1": 11, "ε2": 35}, "interband_ε2": {"0.5 eV": 21, "0.75 eV": 21, "1 eV": 15, "1.25 eV": 19, "1.5 eV": 25, "2 eV": 36, "3 eV": 14, "5 eV": 7.8}, "colour_CIELAB": {"L*": 82, "a*": -3, "b*": 2, "C*": 4}, "sunlight_absorbed_by_an_opaque_piece_percent": 44, "daylight_through_a_10_nm_film_percent": 13, "width_of_hyperbolic_range_eV": 0.0, "absorption_of_a_small_sphere_in_water_um2_per_um3": {"400 to 700 nm": 12, "700 to 1350 nm": 3.8}, "mean_interband_ε2_from_800_to_2500_nm": 20}, "ground_state": {"method": "r²SCAN", "program": "dft", "energy_above_hull_meV_per_atom": 27, "magnetic_order": "none"}, "notes_on_the_results": {"notes": ["The free electrons' plasma energy is 4.06 eV (4.4 across c and 3.3 along c). The plasmon is given for light polarised across c, where the crystal conducts best. That polarisation's ε₁ first rises through zero at 0.92 eV, but with an ε₂ of 20 that is too damped to count as a plasmon. That polarisation has no plasmon up to 24 eV.", "Up to 8 eV, the mean ε₂ of the transitions between bands has a local peak of 36 at 2.0 eV. For light polarised across c, the ε₂ of the transitions between bands is already over 1 at 0.3 eV, the lowest energy that is looked at, so no onset is given.", "At 633 nm, depending on the polarisation, it reflects 56% across c and 64% along c, a contrast of 7 points by the unrounded values.", "The absorption of a small sphere of it in water has no strong, clear peak between 0.5 and 5 eV, but rises to 68 μm² per μm³ by 5 eV. The sphere's plasmon needs ε₁ near −3.5 and a small ε₂.", "From 0.71 eV to 0.91 eV, ε₁ is negative for one polarisation and positive for another, and that is the widest of several such stretches. But to count as hyperbolic it has to be larger in size than ε₂ in both, and no such range is 0.05 eV wide. Within that stretch it comes nearest at 0.78 eV, where ε is −6.8 + 27i across c and 4.8 + 16i along c."]}, "run_times": {"this_property": ["r²SCAN single point with independent-particle optics (10 atoms, 512 k-points, 173 bands, k·p interpolation between the k-points): 2.5 min on 4 vCPUs (AMD EPYC)."]}}